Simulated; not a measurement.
{"formula": "Ba3SrRe2N6", "space_group": "P-3m1", "property": "orbital make-up of the electronic states", "method": {"name": "r²SCAN, with Löwdin's projections of the states", "program": "our DFT code", "known_error": "In our tests on 61 crystals, our DFT code and VASP agreed within 0.05 eV on a centre and 1 point on a share nine times in ten, but another choice of orbitals often changes a share by 10 to 60% of itself, and typically moves a centre by 0.1 eV, or by 0.3 for an early metal's d and 0.7 for a metal's p."}, "notes": ["Our DFT code projects the states on free atoms' orbitals, made orthogonal by Löwdin's method, and our own script averages over energy, so counts and shares are approximate.", "A shell's centre is the mean energy of the middle 80% of its filled states, over all its element's atoms, and its marks are the means around their 10% and 90% points. Its count includes its share of the bonds, so a formally empty shell has one too.", "What a shell has below the lowest energy that is counted, as in the 2s bands of N, O and F, is left out, so its count can be short.", "Energies are from the valence-band top, and states are counted down to −12 eV, or −17 for Ba 5p. A shell may have gaps between its marks, so its centre is a mean and needn't be a level. Weight in a distant band can pull a mark far out, and the centre too.", "The shares of the highest filled and the lowest empty state are means over any states that are degenerate with them. Those within 0.3 eV can differ, since a flatter band nearby can outweigh that state.", "The rest of the states lies in shells that aren't named, such as most elements' outer s, or in no orbital, as between the atoms. Most metals' empty p shells aren't projected on, so their neighbours' counts and shares take in part of that weight.", "The empty d shells of Ba and Sr are projected on for the shares, and not for the counts.", "The d shells of Ba and Sr are wide enough to take in part of the neighbours' states, so their weight in the filled states can be too high.", "These states are calculated without spin–orbit coupling, which would split Ba 5p and Re 5d.", "The remaining notes are on the crystal's structure and ground state.", "The gap in r²SCAN is typically 20 to 30% too narrow, by our tests."], "structure": {"cell": {"a": 6.392, "c": 7.37}, "sites": [["Ba", "1a", 0, 0, 0], ["Ba", "2d", "1/3", "2/3", 0.2736], ["Sr", "1b", 0, 0, 0.5], ["Re", "2d", "1/3", "2/3", 0.7581], ["N", "6i", 0.1733, 0.8267, 0.732]], "relaxed_in": "r²SCAN", "starting_structure": "a calculated one from the Alexandria database"}, "values": {"filled_shells": {"Ba 5p": {"electrons_per_atom": 6.0, "centre_eV": -12.47, "lower_mark_eV": -13.3, "upper_mark_eV": -11.4}, "Re 5d": {"electrons_per_atom": 4.7, "centre_eV": -3.13, "lower_mark_eV": -4.3, "upper_mark_eV": -0.5}, "N 2p": {"electrons_per_atom": 4.3, "centre_eV": -2.3, "lower_mark_eV": -4.2, "upper_mark_eV": -0.8}}, "shares_within_0.3_eV_of_the_valence_band_top_percent": {"Re 5d": 47, "N 2p": 17, "Ba 5d": 9, "the rest": 27}, "shares_within_0.3_eV_of_the_conduction_band_bottom_percent": {"Re 5d": 37, "N 2p": 27, "Ba 5d": 25, "Sr 4d": 6, "the rest": 6}, "shares_of_the_highest_filled_state_percent": {"Re 5d": 56, "N 2p": 14, "Ba 5d": 2, "the rest": 27}, "shares_of_the_lowest_empty_state_percent": {"Ba 5d": 38, "N 2p": 29, "Re 5d": 28, "Sr 4d": 3, "the rest": 1}}, "ground_state": {"method": "r²SCAN", "program": "our DFT code", "energy_above_hull_meV_per_atom": 0, "magnetic_order": "none"}, "notes_on_the_results": {"notes": ["The highest energy at which Ba 5p holds most of the states is −11.23 eV, and the next band begins 6.55 eV above that."]}, "run_times": {"this_property": ["Our DFT code, r²SCAN single point with density of states, 2 runs (12 atoms, 100 k-points, 800-point k-mesh for the density of states): 16 to 26 s each on 16 vCPUs (Intel Xeon).", "Of these, the runs added for the analysis of the shells (methods run: r²SCAN) used 4.3 vCPU-minutes.", "Of these, the runs added for the analysis of the band edges (methods run: r²SCAN) used 6.9 vCPU-minutes.", "A calculation may also rest on runs that weren't added for it."]}}